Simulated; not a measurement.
{"material": "amorphous Si₃N₄", "defect": "Au in place of Si", "method": "These results are calculated by density functional theory, in the hybrid HSE06 unless a key names another functional. The film is modelled by 6 periodic cells, with no surface, which were chosen from 32 for a low energy, a wide gap and few dangling bonds. First learned NEP potentials quenched them from the melt at about 20 K/ps and a chosen density, with springs against gas molecules, and the learned PET-MAD-S 1.6 annealed those. r²SCAN then aged each by keeping whichever of over 100 local disturbances lowered it, and r²SCAN+rVV10 relaxed it to zero stress. Plain r²SCAN then relaxed its atoms once more. Each site is a random Si atom of a cell. The film only relaxes about the defect, and isn't melted or annealed with it, so an impurity that was there during growth may be bonded otherwise. Our plane-wave PAW DFT code relaxed each charge at fixed volume and spin, first in r²SCAN (500 eV) from distorted starts and from the neighbouring charges' structures, and then in HSE06 (450 eV) from the best of those, at Γ. Spin–orbit coupling and zero-point motion are left out. Charged cells have Kumagai and Oba's correction, and vertical levels that of Gake et al., both in our own code, with the film's dielectric constants from perturbation theory in r²SCAN, at Γ in one to three of its cells.", "known_error": "In our tests, mostly on vacancies, H and main-group guests in oxides and nitrides, a site's thermodynamic level in HSE06 moved by 0.05 eV in VASP at the same structures (root mean square), by 0.2 in a cell four times as large, and by 0.2 with 60% more starts, which moved a mean of six sites by 0.1. Most hardly moved, and a few by 1 eV or more. Those starts moved HSE06's vertical levels by 0.4 eV, and formation energies in both HSE06 and r²SCAN by 0.2, apart from two sites in Si₃N₄. Where we compared them, HSE06's gaps of such cells lay from about 1.5 eV under measured ones (SiO₂ and AlN) to about 1 over (Nb₂O₅), so whether a level near an edge is in a real film's gap isn't settled.", "check_against_measurements": "We found no measured level of an identified defect in an amorphous nitride. In HSE06, eleven vertical levels in amorphous oxides were 0.9 eV from measured absorption, photoemission and detrapping energies (root mean square), which misses our bar of 0.6, though an absorption also has the attraction that these leave out. The error in a change was 1.2 eV, against 2.1 for predicting none. HSE06's thermodynamic levels in two silicate glasses failed against redox potentials in melts: under 80% of pairs were in order, and changes were worse than predicting none. A melt compensates each charge and these cells don't, and the errors follow the defect's charge, by about 1 eV for each unit.", "warnings": [], "definitions": "A level is the Fermi level at which two relaxed charges are equal in energy, whatever barrier lies between them. A vertical level keeps the atoms of its first charge, and has no attraction between electron and hole. Each method's edges are its own highest filled and lowest empty levels of the same cell with nothing added. They can be tail states, and they and the film's own traps can lie on the miscoordinated atoms that a fast quench leaves. U is the level at which a charge gains an electron less that at which it loses one. It is given only at sites where every carrier is on or beside the defect, and the spin on the Au changes in both steps with no bond between anions made or broken, so its mean needn't be the difference of the mean levels. A carrier counts as spread if under about half of it lies in a sphere of 15 atoms' volume. So small a cell can't hold a shallow, hydrogen-like state. A state with no unpaired electron is spin-restricted. Each method has its own state of each charge, which is the lowest that it found, except that one with a spread carrier has to be 0.7 eV lower to count, and one with a carrier trapped elsewhere 0.5 eV. Charges that weren't tried can be lower, as the film itself can trap further carriers. A bond is any contact within 0.45 Å of the covalent radii's sum that no third atom bridges at over 80°. Formation energies have the Fermi level at the method's own valence edge, and exchange atoms with fcc Au and Si. They leave out what the glass itself gained, where undoing the defect shows a gain. If the Au held all the change, its formal valence would be the charge plus 4.", "charges_tried": ["0", "−1", "−2", "−3"], "sites": 6, "levels": [{"charges": "0/−1", "above_valence_edge_in_hse06_ev": {"mean": 0.96, "standard_deviation": 0.34, "sites": 6}, "below_conduction_edge_in_hse06_ev": {"mean": 3.25, "standard_deviation": 0.32, "sites": 6}, "above_valence_edge_by_site_in_hse06_ev": [1.04, 1.0, 1.25, 1.36, 0.52, 0.58], "above_valence_edge_where_all_carriers_are_on_or_beside_the_defect_in_hse06_ev": {"mean": 0.98, "standard_deviation": 0.35, "sites": 4}, "above_valence_edge_in_r2scan_ev": {"mean": 0.47, "standard_deviation": 0.39, "sites": 6}, "notes_on_hse06": ["At 2 of the 6 sites a carrier lies mainly on the film's atoms beyond the defect's first neighbours at charge 0 and −1, in a trap that the film has anyway or that the defect made.", "At 1 of the 6 sites the spin changes on the atoms beside the Au, and hardly on the Au itself."]}, {"charges": "−1/−2", "above_valence_edge_in_hse06_ev": {"mean": 2.26, "standard_deviation": 0.56, "sites": 6}, "below_conduction_edge_in_hse06_ev": {"mean": 1.95, "standard_deviation": 0.57, "sites": 6}, "above_valence_edge_by_site_in_hse06_ev": [2.93, 1.92, 2.1, 2.88, 1.48, 2.27], "above_valence_edge_where_all_carriers_are_on_or_beside_the_defect_in_hse06_ev": {"mean": 2.3, "standard_deviation": 0.72, "sites": 4}, "above_valence_edge_in_r2scan_ev": {"mean": 1.65, "standard_deviation": 0.56, "sites": 6}, "notes_on_hse06": ["At 1 of the 6 sites a carrier lies mainly on the film's atoms beyond the defect's first neighbours at charge −1 and −2, in a trap that the film has anyway or that the defect made.", "At 1 of the 6 sites a carrier lies mainly on the film's atoms beyond the defect's first neighbours at charge −1, in a trap that the film has anyway or that the defect made."]}, {"charges": "−2/−3", "above_valence_edge_in_hse06_ev": {"mean": 2.54, "standard_deviation": 0.43, "sites": 6}, "below_conduction_edge_in_hse06_ev": {"mean": 1.67, "standard_deviation": 0.35, "sites": 6}, "above_valence_edge_by_site_in_hse06_ev": [3.26, 2.31, 2.71, 2.41, 2.59, 1.98], "above_valence_edge_where_all_carriers_are_on_or_beside_the_defect_in_hse06_ev": {"mean": 2.51, "standard_deviation": 0.48, "sites": 5}, "above_valence_edge_in_r2scan_ev": {"mean": 1.98, "standard_deviation": 0.42, "sites": 6}, "notes_on_hse06": ["At 1 of the 6 sites a carrier lies mainly on the film's atoms beyond the defect's first neighbours at charge −2, in a trap that the film has anyway or that the defect made."]}, {"charges": "−1/−3", "above_valence_edge_in_hse06_ev": {"mean": 2.4, "standard_deviation": 0.41, "sites": 6}, "below_conduction_edge_in_hse06_ev": {"mean": 1.81, "standard_deviation": 0.37, "sites": 6}, "above_valence_edge_by_site_in_hse06_ev": [3.09, 2.11, 2.41, 2.65, 2.03, 2.12], "above_valence_edge_where_all_carriers_are_on_or_beside_the_defect_in_hse06_ev": {"mean": 2.47, "standard_deviation": 0.5, "sites": 4}, "above_valence_edge_in_r2scan_ev": {"mean": 1.81, "standard_deviation": 0.42, "sites": 6}, "notes_on_hse06": ["At 2 of the 6 sites a carrier lies mainly on the film's atoms beyond the defect's first neighbours at charge −1, in a trap that the film has anyway or that the defect made."]}], "vertical_levels": [{"from_charge": "0", "to_charge": "−1", "above_valence_edge_in_hse06_ev": {"mean": 2.06, "standard_deviation": 0.83, "sites": 4}, "below_conduction_edge_in_hse06_ev": {"mean": 2.23, "standard_deviation": 0.82, "sites": 4}, "above_valence_edge_by_site_in_hse06_ev": [2.79, 1.61, null, 2.73, 1.11, null], "notes_on_hse06": ["At 2 of the 6 sites there is no value, as a carrier lay away from the defect, the orbital nearest the gap wasn't the defect's, the changed state wasn't found on it, or a calculation failed. The mean leaves such sites out."]}, {"from_charge": "−1", "to_charge": "0", "above_valence_edge_in_hse06_ev": {"mean": 0.35, "standard_deviation": 0.11, "sites": 3}, "below_conduction_edge_in_hse06_ev": {"mean": 4.0, "standard_deviation": 0.21, "sites": 3}, "above_valence_edge_by_site_in_hse06_ev": [0.23, 0.46, null, 0.35, null, null], "notes_on_hse06": ["At 3 of the 6 sites there is no value, as a carrier lay away from the defect, the orbital nearest the gap wasn't the defect's, the changed state wasn't found on it, or a calculation failed. The mean leaves such sites out."]}, {"from_charge": "−1", "to_charge": "−2", "above_valence_edge_in_hse06_ev": {"mean": 3.15, "standard_deviation": 0.82, "sites": 4}, "below_conduction_edge_in_hse06_ev": {"mean": 1.14, "standard_deviation": 0.79, "sites": 4}, "above_valence_edge_by_site_in_hse06_ev": [3.77, 2.88, null, 3.83, 2.1, null], "notes_on_hse06": ["At 2 of the 6 sites there is no value, as a carrier lay away from the defect, the orbital nearest the gap wasn't the defect's, the changed state wasn't found on it, or a calculation failed. The mean leaves such sites out."]}, {"from_charge": "−2", "to_charge": "−1", "above_valence_edge_in_hse06_ev": {"mean": 1.32, "standard_deviation": 0.7, "sites": 5}, "below_conduction_edge_in_hse06_ev": {"mean": 2.89, "standard_deviation": 0.6, "sites": 5}, "above_valence_edge_by_site_in_hse06_ev": [2.12, 1.15, null, 1.97, 0.82, 0.54], "notes_on_hse06": ["At 1 of the 6 sites there is no value, as a carrier lay away from the defect, the orbital nearest the gap wasn't the defect's, the changed state wasn't found on it, or a calculation failed. The mean leaves such sites out."]}, {"from_charge": "−2", "to_charge": "−3", "above_valence_edge_in_hse06_ev": {"mean": 3.76, "standard_deviation": 0.79, "sites": 5}, "below_conduction_edge_in_hse06_ev": {"mean": 0.46, "standard_deviation": 0.7, "sites": 5}, "above_valence_edge_by_site_in_hse06_ev": [4.8, 3.39, null, 4.38, 3.24, 2.98], "notes_on_hse06": ["At 2 of the 6 sites it lies within the conduction band.", "At 1 of the 6 sites there is no value, as a carrier lay away from the defect, the orbital nearest the gap wasn't the defect's, the changed state wasn't found on it, or a calculation failed. The mean leaves such sites out."]}, {"from_charge": "−3", "to_charge": "−2", "above_valence_edge_in_hse06_ev": {"mean": 1.8, "standard_deviation": 0.34, "sites": 4}, "below_conduction_edge_in_hse06_ev": {"mean": 2.5, "standard_deviation": 0.48, "sites": 4}, "above_valence_edge_by_site_in_hse06_ev": [1.95, 1.29, 2.01, null, 1.96, null], "notes_on_hse06": ["At 2 of the 6 sites there is no value, as a carrier lay away from the defect, the orbital nearest the gap wasn't the defect's, the changed state wasn't found on it, or a calculation failed. The mean leaves such sites out."]}], "u_by_charge_in_hse06_ev": {"−1": {"mean": 0.94, "standard_deviation": 0.04, "sites": 2}, "−2": {"mean": 0.34, "standard_deviation": 0.64, "sites": 4}}, "states_in_hse06": [{"charge": "0", "sites_by_where_its_carriers_lie": {"on or beside the defect": 4, "some trapped elsewhere in the film": 2}, "sites_where_it_is_the_lowest_of_the_charges_tried_somewhere_in_the_gap": 6, "sites_by_unpaired_electrons": {"1": 6}, "sites_by_element_with_most_spin": {"N": 5, "Au": 1}, "sites_with_a_new_bond_between_anions": {"N–N": 2}, "the_guests_spin_and_bonds_are_of": "the 4 of these sites with no carrier elsewhere", "spin_on_the_added_Au_where_the_state_has_unpaired_electrons": {"mean": 0.21, "standard_deviation": 0.18, "sites": 4}, "bonds_of_the_added_Au": {"N": {"mean_number": 4.0, "mean_length_angstrom": 2.08}}, "formation_energy_in_r2scan_ev": {"mean": 7.95, "standard_deviation": 1.3, "sites": 6}}, {"charge": "−1", "sites_by_where_its_carriers_lie": {"on or beside the defect": 4, "some trapped elsewhere in the film": 2}, "sites_where_it_is_the_lowest_of_the_charges_tried_somewhere_in_the_gap": 6, "sites_by_unpaired_electrons": {"0": 4, "2": 2}, "sites_by_element_with_most_spin": {"N": 1, "Au": 1}, "sites_with_a_new_bond_between_anions": {"N–N": 1}, "the_guests_spin_and_bonds_are_of": "the 4 of these sites with no carrier elsewhere", "spin_on_the_added_Au_where_the_state_has_unpaired_electrons": {"mean": 0.68, "sites": 1}, "bonds_of_the_added_Au": {"N": {"mean_number": 3.8, "mean_length_angstrom": 2.05}}, "formation_energy_in_r2scan_ev": {"mean": 8.42, "standard_deviation": 1.53, "sites": 6}}, {"charge": "−2", "sites_by_where_its_carriers_lie": {"on or beside the defect": 5, "some trapped elsewhere in the film": 1}, "sites_where_it_is_the_lowest_of_the_charges_tried_somewhere_in_the_gap": 4, "sites_by_unpaired_electrons": {"1": 6}, "sites_by_element_with_most_spin": {"Au": 4, "N": 2}, "the_guests_spin_and_bonds_are_of": "the 5 of these sites with no carrier elsewhere", "spin_on_the_added_Au_where_the_state_has_unpaired_electrons": {"mean": 0.41, "standard_deviation": 0.06, "sites": 5}, "bonds_of_the_added_Au": {"N": {"mean_number": 3.4, "mean_length_angstrom": 2.11}}, "formation_energy_in_r2scan_ev": {"mean": 10.06, "standard_deviation": 1.87, "sites": 6}}, {"charge": "−3", "sites_by_where_its_carriers_lie": {"on or beside the defect": 6}, "sites_where_it_is_the_lowest_of_the_charges_tried_somewhere_in_the_gap": 6, "sites_by_unpaired_electrons": {"0": 6}, "bonds_of_the_added_Au": {"N": {"mean_number": 2.8, "mean_length_angstrom": 2.15}, "Si": {"mean_number": 0.3, "mean_length_angstrom": 2.34}}, "formation_energy_in_r2scan_ev": {"mean": 12.04, "standard_deviation": 2.15, "sites": 6}}], "film": {"cells": 6, "atoms_in_a_cell": {"N": 64, "Si": 48}, "atoms_of_all_its_cells_by_number_of_bonds_in_r2scan": {"N": {"2": 9, "3": 355, "4": 20}, "Si": {"4": 277, "5": 11}}, "density_in_r2scan_rvv10_g_per_cm3": 3.07, "static_dielectric_constant_in_r2scan": 8.51, "electronic_dielectric_constant_in_r2scan": 4.21, "gap_in_hse06_ev": 4.21, "gap_in_r2scan_ev": 3.29, "cells_found_to_trap_one_hole_stably_with_nothing_added_in_hse06": "6 of 6", "level_of_that_hole_above_valence_edge_in_hse06_ev": {"mean": 0.37, "standard_deviation": 0.08, "sites": 6}, "cells_found_to_trap_one_electron_stably_with_nothing_added_in_hse06": "6 of 6", "level_of_that_electron_above_valence_edge_in_hse06_ev": {"mean": 3.05, "standard_deviation": 0.23, "sites": 6}}, "run_times": ["a batch of r²SCAN relaxations in our DFT code, 113 runs (112 atoms): 10 to 523 s each on 16 vCPUs (AMD EPYC, Intel Xeon).", "a batch of HSE06 relaxations in our DFT code, 37 runs (112 atoms): 22 to 1,074 s each on 16 vCPUs (AMD EPYC, Intel Xeon).", "a batch of HSE06 single points in our DFT code, 6 runs (112 atoms): 108 to 228 s each on 16 vCPUs (AMD EPYC, Intel Xeon)."]}